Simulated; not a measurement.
{"formula": "CsTlIn2I8", "space_group": "R-3", "property": "orbital make-up of the electronic states", "method": {"name": "r²SCAN+rVV10, with Löwdin's projections of the states", "program": "our DFT code", "known_error": "In our tests on 61 crystals, our DFT code and VASP agreed within 0.05 eV on a centre and 1 point on a share nine times in ten, but another choice of orbitals often changes a share by 10 to 60% of itself, and typically moves a centre by 0.1 eV, or by 0.3 for an early metal's d and 0.7 for a metal's p."}, "notes": ["Our DFT code projects the states on free atoms' orbitals, made orthogonal by Löwdin's method, and our own script averages over energy, so counts and shares are approximate.", "A shell's centre is the mean energy of the middle 80% of its filled states, over all its element's atoms, and its marks are the means around their 10% and 90% points. Its count includes its share of the bonds, so a formally empty shell has one too.", "Energies are from the valence-band top, and states are counted down to −17 eV. A shell may have gaps between its marks, so its centre is a mean and needn't be a level. Weight in a distant band can pull a mark far out, and the centre too.", "The shares of the highest filled and the lowest empty state are means over any states that are degenerate with them. Those within 0.3 eV can differ, since a flatter band nearby can outweigh that state.", "The rest of the states lies in shells that aren't named, such as most elements' outer s, or in no orbital, as between the atoms. Most metals' empty p shells aren't projected on, so their neighbours' counts and shares take in part of that weight.", "The empty d shell of Cs isn't projected on, so the other atoms' shares take in part of that weight.", "These states are calculated without spin–orbit coupling, which would split Cs 5p, I 5p, In 5p and Tl 6p.", "The remaining notes are on the crystal's structure and ground state.", "Without spin–orbit coupling, the gap in r²SCAN+rVV10 of a halide of Tl or Pb is typically about 10% too narrow.", "With spin–orbit coupling a gap in r²SCAN+rVV10 is usually too narrow, so it needn't be nearer the real one than the gap without."], "structure": {"cell": {"a": 7.719, "c": 32.013}, "sites": [["Cs", "3a", 0, 0, 0], ["Tl", "3b", 0, 0, 0.5], ["In", "6c", 0, 0, 0.2553], ["I", "6c", 0, 0, 0.3403], ["I", "18f", 0.0239, 0.382, 0.5609]], "relaxed_in": "r²SCAN+rVV10", "starting_structure": "a calculated one from the Alexandria database"}, "values": {"filled_shells": {"Cs 5p": {"electrons_per_atom": 6.0, "centre_eV": -7.48, "lower_mark_eV": -7.5, "upper_mark_eV": -7.5}, "Tl 6s": {"electrons_per_atom": 2.0, "centre_eV": -3.71, "lower_mark_eV": -5.0, "upper_mark_eV": -0.2}, "Tl 6p": {"electrons_per_atom": 0.9, "centre_eV": null, "lower_mark_eV": null, "upper_mark_eV": -0.9}, "In 5s": {"electrons_per_atom": 1.0, "centre_eV": -5.74, "lower_mark_eV": -12.0, "upper_mark_eV": -4.3}, "In 5p": {"electrons_per_atom": 1.6, "centre_eV": null, "lower_mark_eV": null, "upper_mark_eV": -1.5}, "I 5p": {"electrons_per_atom": 5.3, "centre_eV": -1.29, "lower_mark_eV": -3.1, "upper_mark_eV": -0.3}}, "shares_within_0.3_eV_of_the_valence_band_top_percent": {"I 5p": 89, "Tl 6s": 8, "In 5p": 1, "the rest": 1}, "shares_within_0.3_eV_of_the_conduction_band_bottom_percent": {"I 5p": 43, "In 5s": 40, "Tl 6p": 8, "In 5p": 1, "the rest": 8}, "shares_of_the_highest_filled_state_percent": {"I 5p": 82, "Tl 6s": 16, "In 5p": 1, "the rest": 2}, "shares_of_the_lowest_empty_state_percent": {"In 5s": 38, "I 5p": 37, "Tl 6p": 15, "the rest": 10}}, "ground_state": {"method": "r²SCAN+rVV10", "program": "our DFT code", "energy_above_hull_meV_per_atom": 14, "magnetic_order": "none"}, "notes_on_the_results": {"notes": ["Part of Tl 6p lies far down, among the s bands, which pull its lower mark down to −11.7 eV, and can pull its centre too, which comes out at −3.21 eV, so neither is given as a value.", "Part of In 5p lies far down, among the s bands, which pull its lower mark down to −11.6 eV, and can pull its centre too, which comes out at −4.62 eV, so neither is given as a value.", "The highest energy at which Cs 5p holds most of the states is −7.45 eV, and the next band begins 2.30 eV above that."]}, "run_times": {"this_property": ["Our DFT code, r²SCAN+rVV10 single point with density of states (12 atoms, 4×4×4 k-mesh, 9×9×9 k-mesh for the density of states): 71 s on 16 vCPUs (Intel Xeon)."]}}